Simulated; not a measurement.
{"formula": "PdCr2Ta4Se12", "space_group": "C2/m", "property": "orbital make-up of the electronic states", "method": {"name": "r²SCAN+rVV10, with Löwdin's projections of the states", "program": "our DFT code", "known_error": "In our tests on 61 crystals, our DFT code and VASP agreed within 0.05 eV on a centre and 1 point on a share nine times in ten, but another choice of orbitals often changes a share by 10 to 60% of itself, and typically moves a centre by 0.1 eV, or by 0.3 for an early metal's d and 0.7 for a metal's p."}, "notes": ["Our DFT code projects the states on free atoms' orbitals, made orthogonal by Löwdin's method, and our own script averages over energy, so counts and shares are approximate.", "A shell's centre is the mean energy of the middle 80% of its filled states, over all its element's atoms, and its marks are the means around their 10% and 90% points. Its count includes its share of the bonds, so a formally empty shell has one too.", "Energies are from the Fermi level, and states are counted down to −12 eV, or −17 for Cr 3d, Ta 5d and Se 4p. A shell may have gaps between its marks, so its centre is a mean and needn't be a level. Weight in a distant band can pull a mark far out, and the centre too.", "Densities of states are of both spins, and are converged to about 5%, except beside narrow peaks and in dips. Those at the Fermi level are averaged over about 0.1 eV, so beside a steep edge they take in its tail.", "The rest of the states lies in shells that aren't named, such as most elements' outer s, or in no orbital, as between the atoms. Most metals' empty p shells aren't projected on, so their neighbours' counts and shares take in part of that weight.", "These states are calculated without spin–orbit coupling, which would split Se 4p and Ta 5d.", "The remaining notes are on the crystal's structure and ground state.", "Without a U, r²SCAN+rVV10 can turn an insulating sulfide or selenide with moments into a metal, as r²SCAN did GaV₄S₈ in our tests, though most such metals had no gap in HSE06 either.", "r²SCAN+rVV10 can give a metal moments that are too large, or that the real one lacks, and can choose the wrong order."], "caution": "The crystal's structure or ground state is in some doubt; see the notes after the results.", "values": {"filled_shells": {"Pd 4d": {"electrons_per_atom": 9.0, "centre_eV": -3.2, "lower_mark_eV": -5.2, "upper_mark_eV": -1.5}, "Cr 3d": {"electrons_per_atom": 4.9, "centre_eV": -2.24, "lower_mark_eV": -5.2, "upper_mark_eV": -0.7}, "Ta 5d": {"electrons_per_atom": 3.8, "centre_eV": null, "lower_mark_eV": null, "upper_mark_eV": -0.7}, "Se 4p": {"electrons_per_atom": 4.4, "centre_eV": -3.42, "lower_mark_eV": -5.6, "upper_mark_eV": -1.3}}, "states_at_the_fermi_level_per_eV_per_atom": 0.25, "mean_states_per_eV_per_atom_in_ranges_from_the_fermi_level": {"−1.5 to 0 eV": 0.48, "−0.3 to 0 eV": 0.23, "0 to 0.3 eV": 0.24, "0 to 1.5 eV": 0.35}, "shares_at_the_fermi_level_percent": {"Ta 5d": 57, "Se 4p": 22, "Cr 3d": 15, "Pd 4d": 2, "the rest": 6}, "states_at_the_fermi_level_per_eV_per_atom_of_its_element": {"Pd 4d": 0.076, "Cr 3d": 0.35, "Ta 5d": 0.67, "Se 4p": 0.086}}, "structure": {"cell": {"a": 13.456, "b": 3.484, "c": 18.76, "beta": 106.09}, "sites": [["Pd", "2a", 0, 0, 0], ["Cr", "4i", 0.0272, 0, 0.287], ["Ta", "4i", 0.3327, 0, 0.5779], ["Ta", "4i", 0.4875, 0, 0.8487], ["Se", "4i", 0.0246, 0, 0.4153], ["Se", "4i", 0.12, 0, 0.9224], ["Se", "4i", 0.1357, 0, 0.1174], ["Se", "4i", 0.314, 0, 0.4361], ["Se", "4i", 0.3402, 0, 0.7187], ["Se", "4i", 0.3967, 0, 0.2403]], "relaxed_in": "r²SCAN+rVV10", "starting_structure": "a calculated one from the Open Quantum Materials Database"}, "ground_state": {"method": "r²SCAN+rVV10", "program": "our DFT code", "energy_above_hull_meV_per_atom": 61, "magnetic_order": "ferromagnetic", "kind_of_order_is_decided_in_this_method": false}, "notes_on_the_results": {"notes": ["Part of Ta 5d lies far down, among the s bands, which pull its lower mark down to −9.1 eV, and can pull its centre too, which comes out at −3.42 eV, so neither is given as a value.", "Within 1.5 eV of the Fermi level the density of states, per eV and atom and averaged over about 0.1 eV, is highest (0.90) at the lower end of that range. Within 1.5 eV of the Fermi level it is lowest (0.22) at +0.15 eV.", "The remaining notes are on the crystal's structure and ground state.", "The magnetic order is undecided, since the lowest states are too close to rank with confidence."]}, "run_times": {"this_property": ["Our DFT code, r²SCAN+rVV10 single point with density of states, 2 runs (19 atoms, 20×20×20 k-mesh for the density of states, spin-polarised): 36 min (11×11×11 k-mesh) and 49 min (16×16×16 k-mesh) on 32 vCPUs (Intel Xeon)."]}}